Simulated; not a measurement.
{"material": "amorphous Hf₀.₇B₀.₃O₁.₈₅ on GaP", "family": "amorphous insulators on silicon, germanium and other cubic channels", "design": {"channel": "GaP", "host": "Hf", "guest": "B", "share": 0.3, "nitrogen": 0}, "what": "one cell of amorphous Hf₀.₇B₀.₃O₁.₈₅", "formula": "Hf28B12O74", "method": "Quenched from the melt with the learned potential PET-MAD, which also gave the vibrations, and relaxed with its cell in r²SCAN (our DFT code). The gap with vibrations is from one snapshot, so its difference from the gap at rest is noisy. A gap is at Γ. It passes over one filled level for every 20 anions, and up to as many empty ones that are spread over fewer than ten atoms. The optical permittivity is from r²SCAN in VASP.", "check_against_measurements": {"summary": "This method failed its check, against internal photoemission from one group on 12 channels and photoemission from seven groups on silicon. Between channels, a change in the insulator's conduction edge over the channel's valence edge was 0.68 eV off (root mean square), where 0.5 was allowed and predicting no change gives 0.70. A change of insulator was 0.69 eV off for electrons, against 0.64, and 0.87 for holes, against 0.92. Without silica, both were about twice as far off as predicting no change. Against internal photoemission, the conduction edges of insulators other than silica lay 0.5 eV too low on silicon, on average, and 0.5 eV too high on germanium. Barriers for holes were 0.7 eV too high on average, and Al₂O₃'s and HfO₂'s on silicon 0.9 to 2.3 eV too high. Nine of the alloy channels weren't compared, SiGe among them. The channel's gap, which the barrier for electrons subtracts, is unchecked, as are the density, the permittivity and the bonds.", "properties": {}}, "caveats": ["By our own rule, a cell is partly crystallised if its cations' strongest Bragg peak is over half a perfect crystal's. Glassy ones have 0.15 to 0.4 of it, and some lie between.", "The hybrid's gaps of these glasses can miss those of real films by about 2 eV either way. Silica's is 9.9 eV against a measured 8.9 (Afanas'ev and Stesmans, 2000)."], "quench_ps": 13.8, "partly_crystallised": false, "density_g_cm3": 6.88, "optical_permittivity_zz": 3.352, "gap_ev": {"r2scan": 4.677, "hse06": 5.816, "dielectric_dependent_pbe0": 7.056, "dielectric_dependent_pbe0_with_vibrations": 7.192}, "cations": {"B": {"anions_around": 3.167, "median_bond_angstrom": 1.388}, "Hf": {"anions_around": 6.464, "median_bond_angstrom": 2.108}}, "largest_force_left_ev_angstrom": 0.093, "structure_from_learned_potential": {"lattice_angstrom": [[11.48, 0.0, 0.0], [0.0, 11.48, 0.0], [0.0, 0.0, 11.48]], "sites_fractional": [["O", 0.0173, 0.9407, 0.1465], ["O", 0.4623, 0.5676, 0.6171], ["O", 0.4069, 0.727, 0.0685], ["Hf", 0.4882, 0.254, 0.379], ["O", 0.4113, 0.4326, 0.8669], ["Hf", 0.6704, 0.6481, 0.3826], ["Hf", 0.3798, 0.2848, 0.9926], ["O", 0.7952, 0.7985, 0.2771], ["Hf", 0.4211, 0.6953, 0.2644], ["O", 0.6637, 0.9611, 0.1807], ["O", 0.7925, 0.1067, 0.0711], ["O", 0.0112, 0.6139, 0.1657], ["O", 0.181, 0.9654, 0.7949], ["O", 0.1983, 0.533, 0.4356], ["O", 0.2868, 0.7276, 0.3753], ["Hf", 0.5791, 0.9503, 0.3488], ["B", 0.5068, 0.3756, 0.17], ["Hf", 0.0847, 0.643, 0.8065], ["O", 0.9358, 0.4359, 0.0911], ["Hf", 0.3882, 0.9274, 0.085], ["O", 0.1961, 0.5536, 0.6643], ["B", 0.4951, 0.7322, 0.9824], ["B", 0.6779, 0.3363, 0.9376], ["Hf", 0.347, 0.5565, 0.0117], ["O", 0.6414, 0.5259, 0.5101], ["O", 0.3029, 0.5813, 0.1908], ["O", 0.3206, 0.7819, 0.6157], ["O", 0.9294, 0.8605, 0.5882], ["Hf", 0.9, 0.8145, 0.4233], ["O", 0.046, 0.7473, 0.3694], ["O", 0.551, 0.3532, 0.6665], ["O", 0.4289, 0.2178, 0.5505], ["B", 0.4163, 0.0963, 0.5422], ["O", 0.479, 0.2602, 0.1598], ["O", 0.9706, 0.2022, 0.814], ["O", 0.7496, 0.5079, 0.2924], ["Hf", 0.7745, 0.1593, 0.4145], ["O", 0.5714, 0.8199, 0.9956], ["B", 0.0107, 0.494, 0.1628], ["O", 0.1304, 0.1091, 0.3036], ["O", 0.1249, 0.3093, 0.6931], ["B", 0.984, 0.7772, 0.6499], ["O", 0.9355, 0.6735, 0.6878], ["O", 0.9037, 0.1661, 0.5209], ["O", 0.1231, 0.0851, 0.626], ["Hf", 0.8784, 0.2548, 0.1095], ["Hf", 0.6175, 0.1358, 0.1138], ["B", 0.6565, 0.3277, 0.6042], ["B", 0.6926, 0.4189, 0.2498], ["O", 0.5666, 0.4064, 0.2718], ["O", 0.4742, 0.4451, 0.0835], ["O", 0.1255, 0.1001, 0.9671], ["Hf", 0.3153, 0.6368, 0.5381], ["O", 0.238, 0.6001, 0.8838], ["Hf", 0.132, 0.145, 0.795], ["Hf", 0.8541, 0.9795, 0.202], ["O", 0.9615, 0.97, 0.3575], ["O", 0.8708, 0.1609, 0.2674], ["O", 0.4772, 0.0686, 0.0425], ["O", 0.4734, 0.5999, 0.4136], ["O", 0.3632, 0.0277, 0.6163], ["O", 0.2522, 0.2048, 0.0995], ["O", 0.5932, 0.673, 0.2215], ["O", 0.6508, 0.2625, 0.5005], ["Hf", 0.6987, 0.7723, 0.1133], ["B", 0.1438, 0.1722, 0.0543], ["O", 0.2691, 0.9801, 0.1859], ["O", 0.4582, 0.868, 0.2431], ["O", 0.8495, 0.8461, 0.0637], ["O", 0.3303, 0.2844, 0.3254], ["O", 0.7427, 0.9931, 0.4118], ["Hf", 0.0166, 0.7751, 0.0635], ["O", 0.7978, 0.3262, 0.9603], ["B", 0.4344, 0.3392, 0.5969], ["O", 0.1598, 0.7724, 0.1722], ["Hf", 0.2412, 0.4178, 0.7997], ["O", 0.4664, 0.0652, 0.4351], ["O", 0.6765, 0.6179, 0.724], ["Hf", 0.9494, 0.3534, 0.7374], ["O", 0.1093, 0.8099, 0.9148], ["O", 0.2545, 0.4073, 0.0079], ["O", 0.7336, 0.3281, 0.1847], ["O", 0.8569, 0.4941, 0.789], ["O", 0.7374, 0.628, 0.0337], ["Hf", 0.1733, 0.2704, 0.264], ["O", 0.0997, 0.7848, 0.6805], ["O", 0.6147, 0.1497, 0.2952], ["Hf", 0.1356, 0.4136, 0.5472], ["O", 0.4655, 0.404, 0.4875], ["Hf", 0.221, 0.9226, 0.6206], ["O", 0.4872, 0.6427, 0.9048], ["O", 0.0647, 0.4601, 0.8324], ["O", 0.3301, 0.3765, 0.6447], ["O", 0.1117, 0.2792, 0.437], ["O", 0.7599, 0.3672, 0.6457], ["Hf", 0.8, 0.5555, 0.6265], ["Hf", 0.5453, 0.5247, 0.7773], ["Hf", 0.1534, 0.6281, 0.2877], ["B", 0.1969, 0.8917, 0.8883], ["O", 0.9707, 0.4475, 0.583], ["B", 0.5159, 0.5209, 0.5081], ["O", 0.5974, 0.2548, 0.9678], ["O", 0.1649, 0.9468, 0.4579], ["O", 0.5958, 0.8027, 0.4274], ["O", 0.0537, 0.229, 0.115], ["O", 0.2779, 0.2409, 0.852], ["O", 0.6544, 0.444, 0.8929], ["Hf", 0.1393, 0.9212, 0.2795], ["Hf", 0.8383, 0.5186, 0.9575], ["O", 0.966, 0.6461, 0.9417], ["O", 0.0896, 0.443, 0.2377], ["Hf", 0.0567, 0.1045, 0.4673], ["O", 0.2987, 0.8911, 0.9438], ["O", 0.817, 0.6654, 0.4812]]}, "structure_after_r2scan": {"lattice_angstrom": [[11.75, -0.261, -0.167], [-0.261, 11.153, 0.061], [-0.167, 0.061, 11.634]], "sites_fractional": [["O", 0.0037, 0.9409, 0.1756], ["O", 0.4772, 0.5815, 0.6104], ["O", 0.4049, 0.7237, 0.0469], ["Hf", 0.4854, 0.2498, 0.3812], ["O", 0.3925, 0.4076, 0.9036], ["Hf", 0.6869, 0.6796, 0.3885], ["Hf", 0.3532, 0.2464, 0.9996], ["O", 0.8111, 0.806, 0.3086], ["Hf", 0.4386, 0.672, 0.2477], ["O", 0.653, 0.9501, 0.1719], ["O", 0.7827, 0.1146, 0.1051], ["O", 0.0069, 0.63, 0.1766], ["O", 0.157, 0.9575, 0.7862], ["O", 0.1955, 0.5489, 0.4224], ["O", 0.3124, 0.7236, 0.3524], ["Hf", 0.5654, 0.9589, 0.3375], ["B", 0.5229, 0.4016, 0.1659], ["Hf", 0.0616, 0.6213, 0.8413], ["O", 0.9187, 0.4481, 0.1016], ["Hf", 0.3539, 0.9161, 0.0971], ["O", 0.239, 0.5208, 0.6332], ["B", 0.4847, 0.7258, 0.9581], ["B", 0.6656, 0.3083, 0.941], ["Hf", 0.3432, 0.5366, 0.0175], ["O", 0.6516, 0.5424, 0.5143], ["O", 0.291, 0.587, 0.1767], ["O", 0.3037, 0.7834, 0.5846], ["O", 0.0132, 0.844, 0.5922], ["Hf", 0.9368, 0.809, 0.4344], ["O", 0.0729, 0.7644, 0.3595], ["O", 0.5811, 0.3414, 0.6556], ["O", 0.4252, 0.2188, 0.5534], ["B", 0.4117, 0.0918, 0.5485], ["O", 0.5063, 0.3, 0.1019], ["O", 0.9525, 0.1962, 0.7805], ["O", 0.7477, 0.5305, 0.3046], ["Hf", 0.7981, 0.1946, 0.4066], ["O", 0.5687, 0.8117, 0.9612], ["B", 0.0025, 0.5066, 0.1652], ["O", 0.1294, 0.1202, 0.2892], ["O", 0.128, 0.3083, 0.6652], ["B", 0.0195, 0.7536, 0.6706], ["O", 0.9335, 0.6799, 0.7134], ["O", 0.9235, 0.2075, 0.5189], ["O", 0.1118, 0.0828, 0.6161], ["Hf", 0.8788, 0.2618, 0.1381], ["Hf", 0.6015, 0.1207, 0.0995], ["B", 0.672, 0.326, 0.5866], ["B", 0.7054, 0.4227, 0.2849], ["O", 0.5845, 0.3899, 0.2737], ["O", 0.4848, 0.5096, 0.1367], ["O", 0.0745, 0.0863, 0.9499], ["Hf", 0.3328, 0.6375, 0.5165], ["O", 0.2236, 0.5673, 0.8952], ["Hf", 0.1075, 0.1382, 0.7813], ["Hf", 0.8411, 0.979, 0.2286], ["O", 0.9546, 0.9808, 0.3932], ["O", 0.9094, 0.1621, 0.2807], ["O", 0.4413, 0.0694, 0.0463], ["O", 0.4891, 0.6011, 0.4057], ["O", 0.3506, 0.0261, 0.6204], ["O", 0.2204, 0.1589, 0.0822], ["O", 0.6124, 0.6968, 0.225], ["O", 0.6564, 0.2629, 0.4847], ["Hf", 0.6819, 0.7762, 0.0888], ["B", 0.1086, 0.1544, 0.0382], ["O", 0.2941, 0.9928, 0.2248], ["O", 0.46, 0.8544, 0.2287], ["O", 0.8389, 0.846, 0.0795], ["O", 0.3445, 0.2799, 0.2997], ["O", 0.7342, 0.0331, 0.371], ["Hf", 0.004, 0.7873, 0.0756], ["O", 0.7632, 0.3309, 0.0129], ["B", 0.462, 0.3352, 0.6044], ["O", 0.1699, 0.7975, 0.1572], ["Hf", 0.2436, 0.4126, 0.778], ["O", 0.4657, 0.0607, 0.4471], ["O", 0.6723, 0.5948, 0.7431], ["Hf", 0.9437, 0.3496, 0.7046], ["O", 0.0839, 0.8121, 0.9239], ["O", 0.277, 0.3733, 0.0854], ["O", 0.7741, 0.325, 0.2736], ["O", 0.8595, 0.474, 0.7962], ["O", 0.7141, 0.6209, 0.0215], ["Hf", 0.1863, 0.2827, 0.2337], ["O", 0.126, 0.7332, 0.7147], ["O", 0.5637, 0.1437, 0.266], ["Hf", 0.1225, 0.4281, 0.5272], ["O", 0.4731, 0.4075, 0.4948], ["Hf", 0.2051, 0.9182, 0.6153], ["O", 0.4697, 0.6269, 0.8886], ["O", 0.068, 0.4458, 0.8075], ["O", 0.3981, 0.3769, 0.6949], ["O", 0.1295, 0.2973, 0.4111], ["O", 0.7772, 0.3713, 0.6197], ["Hf", 0.7933, 0.5657, 0.6399], ["Hf", 0.5292, 0.5004, 0.7767], ["Hf", 0.1669, 0.6404, 0.2741], ["B", 0.1699, 0.8947, 0.8889], ["O", 0.9728, 0.4754, 0.5711], ["B", 0.5287, 0.5307, 0.5095], ["O", 0.6117, 0.2005, 0.939], ["O", 0.176, 0.9695, 0.4518], ["O", 0.6031, 0.8239, 0.4329], ["O", 0.0415, 0.2345, 0.0953], ["O", 0.2427, 0.2391, 0.8549], ["O", 0.6395, 0.4124, 0.8853], ["Hf", 0.1483, 0.9378, 0.2826], ["Hf", 0.8111, 0.5086, 0.958], ["O", 0.9474, 0.6362, 0.963], ["O", 0.0882, 0.4509, 0.2247], ["Hf", 0.0633, 0.124, 0.454], ["O", 0.2676, 0.9072, 0.9489], ["O", 0.8234, 0.6899, 0.5084]]}, "run_times": ["r²SCAN and HSE06 on the channel's crystal in our DFT code (8 atoms): 15 s on 16 vCPUs (AMD EPYC).", "melt, quench and vibrations of the glass with PET-MAD, 6 runs (114 atoms): 2,538 to 2,713 s each on 4 vCPUs (AMD EPYC).", "r²SCAN relaxation of the glass in our DFT code, 6 runs (114 atoms): 170 to 969 s each on 16 vCPUs (AMD EPYC, Intel Xeon).", "levels of the glass in our DFT code, once with HSE06 and twice with dielectric-dependent PBE0, 6 runs (114 atoms): 505 to 909 s each on 16 vCPUs (AMD EPYC, Intel Xeon).", "melt and quench of the insulator on the channel with PET-MAD, 10 runs (214 atoms): 488 to 1,560 s each on 16 vCPUs (AMD EPYC, Intel Xeon).", "r²SCAN relaxation of the stack in our DFT code, 10 runs (214 atoms): 179 to 693 s each on 16 vCPUs (AMD EPYC, Intel Xeon)."]}